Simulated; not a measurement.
{"formula": "Sr2CaPt2", "space_group": "Immm", "property": "optical response and colour of a metal", "method": {"name": "r²SCAN", "program": "dft", "known_error": "In our tests on 21 metals, its reflectance near 633 nm missed the measured one by 4 percentage points in the median, but by 19 to 28 in copper, TiN and AuAl₂, and in an earlier test by 38 in VN."}, "notes": ["The spectrum is that of independent particles, without local fields or spin–orbit coupling. The free electrons' damping isn't calculated, but taken as 0.1 eV. The transitions between bands are smeared by 0.1 eV, and their lifetimes, which would smooth peaks and dips, are left out.", "A reflectance is a flat surface's at normal incidence, and the colour is that of its mirror reflection in daylight. They and ε are means over polarisations. The film is free-standing and has that mean ε, and the sunlight is AM1.5G. The sphere is far smaller than the wavelength, and a value for a range is a mean over photon energy.", "The lowest plasmon is taken as the first energy at which ε₁ rises through zero with an ε₂ under 2, or under 5 if that zero is sharp. The strongest peak of energy loss can lie far higher."], "structure": {"cell": {"a": 4.364, "b": 6.715, "c": 9.483}, "sites": [["Sr", "4i", 0, 0, 0.3021], ["Ca", "2b", 0, 0.5, 0.5], ["Pt", "4g", 0, 0.2964, 0]], "relaxed_in": "r²SCAN", "starting_structure": "a calculated one from the Alexandria database"}, "values": {"unscreened_plasma_energy_of_free_electrons_eV": 3.3, "least_unscreened_plasma_energy_over_polarisations_eV": 2.74, "polarisation_of_plasmon_and_onset": "along b", "lowest_plasmon_eV": 6.73, "interband_onset_eV": null, "reflectance_percent": {"450 nm": 36, "550 nm": 41, "633 nm": 49, "650 nm": 49}, "permittivity_at_633_nm": {"ε1": -3.1, "ε2": 10}, "interband_ε2": {"0.5 eV": 32, "0.75 eV": 24, "1 eV": 23, "1.25 eV": 20, "1.5 eV": 15, "2 eV": 9.6, "3 eV": 6.9, "5 eV": 4.5}, "plasmonic_quality_−ε1/ε2_at_633_nm": 0.3, "colour_CIELAB": {"L*": 71, "a*": 5, "b*": 7, "C*": 9}, "sunlight_absorbed_by_an_opaque_piece_percent": 50, "daylight_through_a_10_nm_film_percent": 47, "width_of_hyperbolic_range_eV": 0.0, "absorption_of_a_small_sphere_in_water_um2_per_um3": {"400 to 700 nm": 25, "700 to 1350 nm": 8.7}, "mean_interband_ε2_from_800_to_2500_nm": 22}, "ground_state": {"method": "r²SCAN", "program": "dft", "energy_above_hull_meV_per_atom": 53, "magnetic_order": "none"}, "notes_on_the_results": {"notes": ["The free electrons' plasma energy is 3.30 eV (2.9 along a, 4.1 along b and 2.7 along c). The plasmon is given for light polarised along b, where the crystal conducts best. That polarisation's ε₁ first rises through zero at 3.47 eV, but with an ε₂ of 5.7 that is too damped to count as a plasmon. The lowest zero that is sharp, or has little loss, is the plasmon at 6.73 eV. By axis, the lowest plasmons are: none under 8 eV (a zero at 1.70 eV is too damped) along a, 6.73 eV (a zero at 3.47 eV is too damped) along b and 7.41 eV (a zero at 0.65 eV is too damped) along c.", "Up to 8 eV, the mean ε₂ of the transitions between bands has a local peak of 9.5 at 3.8 eV. For light polarised along b, the ε₂ of the transitions between bands is already over 1 at 0.3 eV, the lowest energy that is looked at, so no onset is given. A clear window, in which it stays under 1 just above the plasmon, is looked for only where the plasmon lies under 5 eV.", "At 633 nm, by axis, ε is 1.0 + 8.0i along a, −9.5 + 12i along b and −0.83 + 11i along c. Depending on the polarisation, it reflects 36% along a, 66% along b and 46% along c, a contrast of 30 points.", "Between 0.5 and 5 eV, a small sphere of it in water absorbs with its most prominent peak at 3.20 eV, where its cross-section for each volume is 38 μm² per μm³ and ε is −2.1 + 5.2i for the polarisation that absorbs most. By 5 eV that cross-section has risen further, to 106. The sphere's plasmon needs ε₁ near −3.5 and a small ε₂.", "From 1.51 eV to 3.47 eV, ε₁ is negative for one polarisation and positive for another, and that is the widest of several such stretches. But to count as hyperbolic it has to be larger in size than ε₂ in both, and no such range is 0.05 eV wide. Within that stretch it comes nearest at 2.72 eV, where ε is 3.5 + 5.9i along a, −4.1 + 7.4i along b and 2.3 + 6.5i along c."]}, "run_times": {"this_property": ["r²SCAN single point with independent-particle optics (5 atoms, 540 k-points, 270-point k-mesh for the optics, 99 bands, k·p interpolation between the k-points): 56 s on 4 vCPUs (AMD EPYC)."]}}